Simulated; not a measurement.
{"formula": "VFeCo2", "space_group": "R-3m", "property": "relaxed structure and formation energy", "method": {"name": "r²SCAN", "program": "dft", "known_error": "On magnetic metals in our tests, it missed measured formation enthalpies by 0.08 eV per atom and volumes by 2% on average. Its competing phases and elements may have used any of our builds. Put on one zero, their energies agreed within 0.13 meV per atom in nine of ten, but about one magnetic run in fifty ended in another state."}, "notes": ["A learned potential took the relaxation's first steps, and DFT finished it. No distortion of lower symmetry was looked for, except any that an order of spins or orbitals brings, so the crystal may be unstable against one.", "The hull is built from a list of measured and predicted phases of these elements, in the same method. Most of those were relaxed by a learned potential and then loosely by DFT, which in a few left the potential's cell as it was.", "In our tests the cohesive energies of 22 transition metals missed by 0.4 eV per atom on average, and a compound carries its elements' errors in proportion.", "The states at the Fermi level are averaged over about 0.1 eV.", "A label such as V1 counts that element's sites, in the structure's order.", "The formation energy is relative to bcc V, ferromagnetic bcc Fe and ferromagnetic fcc Co (lower in r²SCAN than its usual form).", "Our list of phases has no other structure of this formula, so none was compared.", "r²SCAN puts the magnetic metals Cr, Fe and Co too low in energy beside many of their compounds, so one that has been made can seem unstable, most of all where that element is among its competing phases. In our tests, the formation energies of CoSb, Co₂P, Zr₂Co, HfCo₂, FeGe, FeSi and Cr₃Si lay about 0.1 to 0.2 eV per atom above measured ones, but those of Pt's alloys with Cr or Fe (CrPt₃, FePt, FePt₃ and Fe₃Pt) lay about as far below.", "r²SCAN can give a metal moments that are too large, or that the real one lacks, and can choose the wrong order."], "values": {"formation_energy_eV_per_atom": -0.01, "energy_above_hull_meV_per_atom": 176, "cohesive_energy_eV_per_atom": 4.71, "band_gap_eV": 0.0, "states_at_fermi_level_per_eV_per_atom": 0.77, "unenhanced_sommerfeld_coefficient_mJ_per_K2_per_mol_of_atoms": 1.81, "density_g_per_cm3": 8.25, "volume_Å3_per_atom": 11.31, "magnetic_order": "ferrimagnetic", "kind_of_order_is_decided_in_this_method": true, "net_moment_μB_per_formula_unit": 3.14, "dimensions_of_bonding": 3, "is_polar": false, "nearest_neighbours_Å": {"V–Co": 2.44, "Fe–Fe": 2.51, "V–Fe": 2.51}, "neighbours": {"V1": "6 Fe at 2.51 Å and 6 Co at 2.55 Å [cuboctahedron]", "V2": "9 Co (3 at 2.44 and 6 at 2.51 Å) and 3 Fe at 2.64 Å [anticuboctahedron]", "Fe": "4 Fe at 2.51 Å, 4 V (2 at 2.51 and 2 at 2.64 Å) and 4 Co at 2.52 Å [cuboctahedron]", "Co": "4 V (1 at 2.44, 2 at 2.51 and 1 at 2.55 Å), 6 Co (2 at 2.46, 2 at 2.51 and 2 at 2.55 Å) and 2 Fe at 2.52 Å [anticuboctahedron]"}, "shortest_distances_of_other_pairs_Å": {"V–V": 3.41}, "lowest_mixture_of_other_formulas": [{"formula": "FeCo", "space_group": "Pm-3m", "share_of_atoms": 0.5, "formation_energy_eV_per_atom": -0.219, "structure_is_from": "the Materials Project"}, {"formula": "VCo", "space_group": "Pm-3m", "share_of_atoms": 0.5, "formation_energy_eV_per_atom": -0.155, "structure_is_from": "the Materials Project"}], "energy_above_that_mixture_meV_per_atom": 176}, "structure": {"cell": {"a": 5.016, "c": 18.681}, "sites": [["V", "3a", 0, 0, 0], ["V", "6c", 0, 0, 0.2149], ["Fe", "9e", 0.5, 0, 0], ["Co", "18h", 0.1637, 0.8363, 0.5555]], "relaxed_in": "r²SCAN", "before_relaxation": {"source": "a guess, made by putting other elements into another crystal's structure, and relaxing or resizing it with learned potentials", "space_group": "R-3m", "cell": {"a": 5.036, "c": 18.579}, "sites": [["V", "3a", 0, 0, 0], ["V", "6c", 0, 0, 0.2122], ["Fe", "9e", 0.5, 0, 0], ["Co", "18h", 0.1635, 0.8365, 0.5558]]}}, "notes_on_the_results": {"notes": ["The relaxed crystal is itself among the listed phases, one built by analogy with a form of VCo₂Ni."]}, "run_times": {"relaxation_and_ground_state": ["The learned potential PET-OMat, first guess at the structure, which DFT may not use (12 atoms): 8 s on 4 vCPUs (AMD EPYC).", "r²SCAN single point, 2 runs (12 atoms, spin-polarised): 30 s (108 k-points) and 96 s (245 k-points, light settings) on 4 vCPUs.", "r²SCAN relaxation, 2 runs (12 atoms, 320 k-points, spin-polarised): 30 s (9 steps) and 43 s (6 steps) on 16 vCPUs (Intel Xeon).", "r²SCAN single point, 20 runs (12 atoms, light settings): from 14 s (245 k-points) to 83 s (245 k-points, spin-polarised) on 4 vCPUs, summing to 14 min.", "r²SCAN single point, 49 runs (spin-polarised): from 13 s (24 atoms, 121 k-points, light settings) to 3.2 min (12 atoms, 245 k-points, light settings) on 16 vCPUs (Intel Xeon), summing to 39 min.", "r²SCAN single point with band energies (12 atoms, 700 k-points, bands at 168 k-points, spin-polarised): 45 s on 16 vCPUs (Intel Xeon).", "Together these used 12 vCPU-hours."]}}